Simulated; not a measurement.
{"formula": "La2Pd6AlB", "space_group": "R-3m", "property": "Bader charges", "method": {"name": "r²SCAN, with Bader's analysis of the density", "program": "our DFT code", "known_error": "In our tests on over 100 crystals, our DFT code's and VASP's mean charges of an element differed by 0.01 e in the median, and by about 0.3 e at most, in perchlorates, where our DFT code's match a calculation with all the electrons."}, "notes": ["A Bader charge is not an oxidation state: in a salt it's usually smaller, and in an alloy it also counts how the atoms share the space.", "Our own script averages the atoms' charges, and gives any maximum of the density on a bond between two like atoms of a non-metal or metalloid to those atoms.", "Electrons between the atoms, as in an electride, count as an atom's unless the density has a maximum there."], "values": {"mean_charges_e": {"La": 1.61, "Pd": -0.81, "Al": 1.52, "B": 0.11}, "mean_basin_volumes_Å3": {"La": 21.4, "Pd": 21.1, "Al": 9.0, "B": 6.5}}, "structure": {"cell": {"a": 5.787, "c": 19.126}, "sites": [["La", "6c", 0, 0, 0.2722], ["Pd", "18h", 0.1612, 0.8388, 0.1041], ["Al", "3a", 0, 0, 0], ["B", "3b", 0, 0, 0.5]], "relaxed_in": "r²SCAN", "starting_structure": "a calculated one from the Alexandria database"}, "ground_state": {"method": "r²SCAN", "program": "our DFT code", "energy_above_hull_meV_per_atom": 86, "magnetic_order": "none"}, "run_times": {"this_property": ["Our DFT code, r²SCAN single point with Bader charges (10 atoms, 675 k-points): 38 s on 4 vCPUs (Intel Xeon)."]}}